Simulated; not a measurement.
{"formula": "FeNpO4", "space_group": "P2_1/c", "property": "altermagnetism and spin splitting", "method": {"name": "r²SCAN+U (U = 2.5 eV on Fe and 1 eV on Np)", "program": "dft", "known_error": "Its classing of a given order agreed with a second analysis for all 137 antiferromagnets in our tests, and r²SCAN overstated the largest splitting by 40% in the one metal that we set against photoemission (Yang et al., arXiv:2405.12575)."}, "notes": ["In the calculated order, spins are opposed in all of the Fe–Np pairs at 3.17 Å and in none at 3.77 Å. The real crystal's pattern can be another.", "The remaining notes are on the crystal's structure and ground state.", "The moments on neptunium are the spins alone, without the orbital moment, which opposes the spin and is usually as large or larger. The real moments on neptunium, and their order, may be quite different, or they may vanish.", "In our tests on oxides, the gap in r²SCAN with a U missed measured ones by 0.5 eV on average, and was about as often too wide as too narrow.", "With spin–orbit coupling a gap in r²SCAN+U is usually too narrow, so it needn't be nearer the real one than the gap without.", "r²SCAN+U can choose the wrong magnetic order, or give one to a crystal that really has none."], "structure": {"cell": {"a": 5.692, "b": 4.952, "c": 6.073, "beta": 114.78}, "sites": [["Fe", "2a", 0, 0, 0], ["Np", "2d", 0.5, 0, 0.5], ["O", "4e", 0.173, 0.1954, 0.3709], ["O", "4e", 0.3424, 0.703, 0.6582]], "relaxed_in": "r²SCAN+U (U = 2.5 eV on Fe and 1 eV on Np)", "starting_structure": "a calculated one from the Alexandria database"}, "values": {"is_altermagnet": true, "largest_spin_moment_within_a_sphere_μB": 3.46, "wave_type": "d", "mean_splitting_in_the_top_1_eV_of_filled_states_eV": 0.029, "mean_splitting_in_the_bottom_1_eV_of_empty_states_eV": 0.025, "largest_splitting_in_those_filled_states_eV": 0.277, "is_clearly_below_other_sorts_of_order": true, "best_other_order_less_best_altermagnet_meV_per_magnetic_atom": 8.9}, "ground_state": {"method": "r²SCAN+U", "program": "dft", "energy_above_hull_meV_per_atom": 140, "magnetic_order": "antiferromagnetic"}, "notes_on_the_results": {"notes": ["It is an altermagnet, of d-wave type. No translation or inversion takes one spin's atoms to the other's, but a twofold screw rotation does. So the two spins' bands are split, with a sign that changes across two surfaces through Γ. Of the orders that were searched, the best that isn't an altermagnet lies 8.9 meV per Fe or Np atom higher. That compares the best order of each sort on the structure and k-points of the search's rougher runs, and so leaves out what each gains by relaxing. An order that alternates from cell to cell is no altermagnet. For each of the 7 distinct ways to double the cell, the one that is most like this order was also run, with no atom moved from this order's own relaxed structure. The lowest of those, which alternates across the (110) planes, lies 9.6 meV per Fe or Np atom higher. The energy that is given for the best other order counts the lowest of the doubled cells too.", "The splittings leave out spin–orbit coupling, and are between each band and the same band of the other spin at its k-point. A mean splitting is over a mesh of 1,009 k-points that is skewed to keep off the planes where symmetry allows no splitting. The largest splitting found in the top 1 eV of the filled states is 0.28 eV, between −1.18 and −0.91 eV from the valence top, at a point near k = (0.12, 0.25, −0.23). Bands are paired in order of energy, which understates a splitting where they cross. Here k is in the reciprocal axes of the conventional cell."]}, "run_times": {"this_property": ["r²SCAN+U single point with band energies (12 atoms, 240 k-points, bands at 504 k-points, spin-polarised): 1.8 min on 16 vCPUs (Intel Xeon).", "r²SCAN+U single point, 8 runs (spin-polarised): from 21 s to 2.8 min (both of those: 24 atoms, 80 k-points) on 16 vCPUs, summing to 12 min.", "Together these used 3.8 vCPU-hours."]}}